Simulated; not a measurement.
{"formula": "TaCoGa", "space_group": "P-62m", "property": "orbital make-up of the electronic states", "method": {"name": "r²SCAN, with Löwdin's projections of the states", "program": "our DFT code", "known_error": "In our tests on 61 crystals, our DFT code and VASP agreed within 0.05 eV on a centre and 1 point on a share nine times in ten, but another choice of orbitals often changes a share by 10 to 60% of itself, and typically moves a centre by 0.1 eV, or by 0.3 for an early metal's d and 0.7 for a metal's p."}, "notes": ["Our DFT code projects the states on free atoms' orbitals, made orthogonal by Löwdin's method, and our own script averages over energy, so counts and shares are approximate.", "A shell's centre is the mean energy of the middle 80% of its filled states, over all its element's atoms, and its marks are the means around their 10% and 90% points. Its count includes its share of the bonds, so a formally empty shell has one too.", "Energies are from the Fermi level, and states are counted down to −12 eV, or −17 for Ta 5d, Ga 4s and Ga 4p. A shell may have gaps between its marks, so its centre is a mean and needn't be a level. Weight in a distant band can pull a mark far out, and the centre too.", "Densities of states are of both spins, and are converged to about 5%, except beside narrow peaks and in dips. Those at the Fermi level are averaged over about 0.1 eV, so beside a steep edge they take in its tail.", "The rest of the states lies in shells that aren't named, such as most elements' outer s, or in no orbital, as between the atoms. Most metals' empty p shells aren't projected on, so their neighbours' counts and shares take in part of that weight.", "These states are calculated without spin–orbit coupling, which would split Ta 5d.", "The remaining notes are on the crystal's structure and ground state.", "r²SCAN puts the magnetic metals Cr, Fe and Co too low in energy beside many of their compounds, so one that has been made can seem unstable, most of all where that element is among its competing phases.", "r²SCAN can give a metal moments that are too large, or that the real one lacks, and can choose the wrong order."], "structure": {"cell": {"a": 6.917, "c": 3.039}, "sites": [["Ta", "3f", 0.3852, 0, 0], ["Co", "1a", 0, 0, 0], ["Co", "2d", "1/3", "2/3", 0.5], ["Ga", "3g", 0.724, 0, 0.5]], "relaxed_in": "r²SCAN", "starting_structure": "a calculated one from the Alexandria database"}, "values": {"filled_shells": {"Ta 5d": {"electrons_per_atom": 4.1, "centre_eV": -3.03, "lower_mark_eV": -6.2, "upper_mark_eV": -0.9}, "Co 3d": {"electrons_per_atom": 7.8, "centre_eV": -2.48, "lower_mark_eV": -4.1, "upper_mark_eV": -1.2}, "Ga 4s": {"electrons_per_atom": 1.1, "centre_eV": -7.85, "lower_mark_eV": -10.1, "upper_mark_eV": -3.8}, "Ga 4p": {"electrons_per_atom": 2.5, "centre_eV": -3.95, "lower_mark_eV": -7.7, "upper_mark_eV": -1.2}}, "states_at_the_fermi_level_per_eV_per_atom": 0.072, "mean_states_per_eV_per_atom_in_ranges_from_the_fermi_level": {"−1.5 to 0 eV": 0.6, "−0.3 to 0 eV": 0.075, "0 to 0.3 eV": 0.45, "0 to 1.5 eV": 0.77}, "shares_at_the_fermi_level_percent": {"Ta 5d": 44, "Co 3d": 44, "Ga 4p": 8, "Ga 4s": 1, "the rest": 4}, "states_at_the_fermi_level_per_eV_per_atom_of_its_element": {"Ta 5d": 0.096, "Co 3d": 0.094, "Ga 4s": 0.002, "Ga 4p": 0.016}}, "ground_state": {"method": "r²SCAN", "program": "our DFT code", "energy_above_hull_meV_per_atom": 54, "magnetic_order": "ferromagnetic"}, "notes_on_the_results": {"notes": ["Within 1.5 eV of the Fermi level the density of states, per eV and atom and averaged over about 0.1 eV, is highest (1.25) at +1.35 eV. Within 1.5 eV of the Fermi level it is lowest (0.048) at −0.10 eV.", "The remaining notes are on the crystal's structure and ground state.", "Spin–orbit coupling takes the ground state's density of states at the Fermi level from 0.07 to 0.10 per eV per atom."]}, "run_times": {"this_property": ["Our DFT code, r²SCAN single point with density of states (9 atoms, 432 k-points, 2,662-point k-mesh for the density of states, spin-polarised): 70 s on 16 vCPUs (AMD EPYC)."]}}